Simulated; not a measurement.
{"formula": "SrCaMgAsP", "space_group": "Cmc2_1", "property": "lattice thermal conductivity", "of": {"temperature_K": 600}, "method": {"name": "the phonons' Boltzmann equation with three-phonon, four-phonon and isotope scattering, and wave-like tunnelling between branches, on forces from r²SCAN+rVV10", "program": "The DFT code, phono3py 4.13 and FourPhonon 1.3, with our own scripts for the force constants", "known_error": "In our test of r²SCAN near 300 K on 44 crystals that are bonded in three dimensions, it lay typically 13% above single crystals' measured values and 50% above polycrystals', and one in ten was off by a factor of 2."}, "notes": ["The crystal is taken as perfectly ordered, and any mixing of its elements on one kind of site, as in a solid solution, would usually lower the conductivity, and greatly if their masses differ widely.", "The conductivity is a mean over directions, for the perfect lattice as it is at 0 K, whether or not that survives to this temperature.", "The force constants were fitted to the forces in 142 randomly displaced supercells, with Born charges found by perturbation theory with r²SCAN.", "The strongest bonds set the cubic forces' share, which says little of a loosely held atom.", "The carriers' medians are weighted by the heat that each mode carries, and that of the free path needn't be the product of the other two. These medians follow whichever modes still carry the heat, so more scattering can raise them.", "Branches are counted from the lowest at each wavevector.", "The phonons' mesh has 810 wavevectors, and a listed mode's share of the heat is that of all its equivalent wavevectors together. The modes nearest Γ also stand for the longer waves that the mesh misses, so their shares, and those of the lowest frequencies, depend on the mesh. The four-phonon rates are sampled at random, so the lifetime and share of a mode that is scattered mostly that way can be far off.", "Tunnelling between branches is in the conductivity, and is left out of the shares of the heat and of the medians.", "Wavevectors q are in the reciprocal axes of the conventional cell. After ≡ comes the shortest equivalent one.", "The remaining notes are on the crystal's structure and ground state.", "The gap in r²SCAN+rVV10 is typically 20 to 30% too narrow, by our tests."], "values": {"conductivity_W_per_m_K": 1.4, "conductivity_by_axis_W_per_m_K": {"a": 1.7, "b": 1.2, "c": 1.4}, "isotopically_pure_conductivity_W_per_m_K": 1.4, "conductivity_in_100_nm_grains_W_per_m_K": 1.2, "conductivity_by_axis_within_one_100_nm_grain_W_per_m_K": {"a": 1.4, "b": 0.9, "c": 1.1}, "frequency_below_which_heat_is_carried_in_100_nm_grains_cm-1": {"50%": 59, "90%": 180}, "percent_of_heat_by_the_lowest_three_branches_in_100_nm_grains": 65, "lattice_thermal_diffusivity_mm2_per_s": 0.88, "isochoric_heat_capacity_MJ_per_m3_K": 1.61, "heat_carriers": {"median_free_path_nm": 16, "median_speed_km_per_s": 2.8, "median_lifetime_ps": 4.7, "percent_of_heat_capacity_that_carries_half_the_heat": 0.68}, "frequency_below_which_heat_is_carried_cm-1": {"50%": 50, "90%": 158}, "percent_of_heat_by_frequency_cm-1": {"0 to 25": 14, "25 to 50": 36, "50 to 75": 18, "75 to 100": 12, "100 to 125": 5, "125 to 150": 4, "150 to 175": 2, "175 to 200": 2, "200 to 225": 2, "over 225": 4}, "percent_of_heat_by_branch": {"1": 19, "2": 25, "3": 28, "4": 4, "5": 3, "6": 2, "7 to 30": 19}, "modes_that_carry_the_most_heat": [{"branch": 3, "at": "q = (1/15, 0, 0)", "equivalent_wavevectors": 2, "frequency_cm-1": 30, "speed_km_per_s": 5.6, "lifetime_ps": 22, "percent_of_heat": 3.6}, {"branch": 3, "at": "q = (0, 1/3, 1/9)", "equivalent_wavevectors": 4, "frequency_cm-1": 43, "speed_km_per_s": 4.9, "lifetime_ps": 12, "percent_of_heat": 3.1}, {"branch": 2, "at": "q = (1/15, 1/3, 1/9)", "equivalent_wavevectors": 8, "frequency_cm-1": 31, "speed_km_per_s": 3.1, "lifetime_ps": 16, "percent_of_heat": 2.8}, {"branch": 3, "at": "q = (1/15, 0, 1/9)", "equivalent_wavevectors": 4, "frequency_cm-1": 39, "speed_km_per_s": 5.1, "lifetime_ps": 9.6, "percent_of_heat": 2.4}, {"branch": 2, "at": "q = (1/15, 1/3, 0)", "equivalent_wavevectors": 4, "frequency_cm-1": 26, "speed_km_per_s": 3.1, "lifetime_ps": 22, "percent_of_heat": 2.3}, {"branch": 3, "at": "q = (0, 0, 1/9)", "equivalent_wavevectors": 2, "frequency_cm-1": 23, "speed_km_per_s": 4.0, "lifetime_ps": 27, "percent_of_heat": 2.3}, {"branch": 3, "at": "q = (1/15, 1/3, 1/9)", "equivalent_wavevectors": 8, "frequency_cm-1": 53, "speed_km_per_s": 5.0, "lifetime_ps": 4.7, "percent_of_heat": 2.2}, {"branch": 3, "at": "q = (0, 1/3, 0)", "equivalent_wavevectors": 2, "frequency_cm-1": 34, "speed_km_per_s": 5.1, "lifetime_ps": 12, "percent_of_heat": 2.2}], "heat_capacity_weighted_anharmonic_linewidth_percent_of_frequency": 3.3, "cubic_forces_at_classical_thermal_displacements_percent_of_harmonic": 23, "four_phonon_percent_of_heat_carrying_phonons_scattering": 17, "tunnelling_percent_of_conductivity": 12}, "structure": {"cell": {"a": 4.328, "b": 16.911, "c": 6.91}, "sites": [["Sr", "4a", 0, 0.1967, 0], ["Ca", "4a", 0, 0.0266, 0.2957], ["Mg", "4a", 0, 0.4052, 0.1354], ["As", "4a", 0, 0.1697, 0.5337], ["P", "4a", 0, 0.4443, 0.5052]], "relaxed_in": "r²SCAN+rVV10", "starting_structure": "a calculated one from the Open Quantum Materials Database"}, "ground_state": {"method": "r²SCAN+rVV10", "program": "dft", "energy_above_hull_meV_per_atom": 1, "magnetic_order": "none"}, "notes_on_the_results": {"notes": ["The conductivity would be 22% higher without four-phonon scattering, and unchanged in the relaxation-time approximation.", "Our own correction for the longest sound waves, which phono3py's mesh samples poorly, gives 12% of the conductivity.", "The grains' walls are taken to scatter every phonon. The conductivity in grains includes 0.18 W/(m K) of tunnelling, which was calculated again with the walls' scattering added to the modes' widths. The values by axis within one grain include tunnelling.", "Tunnelling isn't calculated again for the mean values without four-phonon scattering and with one isotope of each element, but is held at 0.18 W/(m K).", "By the fitted force constants, the lowest optical mode at Γ is 81 cm⁻¹, moving the atoms mostly along c, with 62% of its kinetic energy on Sr and 22% on As; and the lowest mode of the waves that double the cell, at q = (1, 0, 1/2) ≡ (0, 1, 1/2), is 48 cm⁻¹, moving the atoms mostly along c, with 55% of its kinetic energy on Sr and 28% on As. A mode can be low because its atoms are heavy, so these shares needn't show which atom is held most loosely.", "A separate calculation of its harmonic spectrum, by frozen waves, found no imaginary mode at its own wavevectors."]}, "run_times": {"this_property": ["Drawing of randomly displaced supercells: 2 s on 4 vCPUs (AMD EPYC).", "r²SCAN+rVV10 single point, 146 runs: from 6 s (30 atoms, 8 k-points) to 33 s (50 atoms, 24 k-points) on 16 vCPUs, summing to 29 min.", "r²SCAN DFPT permittivity and Born charges with their ground state (10 atoms, 60 k-points, 200-point k-mesh for the density and further k-points of its own for the field's response): 61 s on 16 vCPUs (AMD EPYC).", "phono3py and FourPhonon, phonon Boltzmann transport with three-phonon scattering and randomly sampled four-phonon processes, after a fit of force constants to given forces (10 atoms, 810 three-phonon q-points): 3.7 min on 16 vCPUs (AMD EPYC).", "Together these used 8.9 vCPU-hours."]}}